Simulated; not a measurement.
{"step": "SiI2* → SiI* + I*", "face": "Ti₅Si₃(0001)", "about": "Part of a network of reactions for the thermal atomic layer deposition of Ti5Si3 on itself. The slab was cut from the crystal at rev-vdW-DF2's lattice (a = 7.444, c = 5.105 Å), and is 7.7 Å thick, with its lowest 53% of atoms held and Si and Ti outermost. In rev-vdW-DF2 it had the lowest surface energy of 13 endings of 3 low-index faces that aren't polar, each in its smallest cell, at chemical potentials midway between those of the film's equilibria with its two neighbouring solids. It's a magnet in rev-vdW-DF2, with up to 0.3 μB on an atom, and the learned potentials that proposed its structures take no spin. In rev-vdW-DF2's tests of this slab with Cl, CO and an adatom, a finer k-mesh than the energies' moved an energy of adsorption by up to 0.005 eV (0.2%), and more held layers by 0.08 eV (3.8%), where the percentages are of those energies' mean size. The moments lie in the slab's held underside, and the calculated crystal has none. They vary by a few μB a cell with the method and the k-mesh, at little cost in energy. r²SCAN+rVV10 would make the clean slab a stronger magnet, and 10 meV an atom lower than without spin, but that state isn't used.", "method": "Plane-wave PAW DFT in our DFT code. rev-vdW-DF2 made the structures and vibrations, from starts that learned potentials proposed, and r²SCAN+rVV10, optB88-vdW and RPBE are single points on those structures. optB88-vdW is close kin to rev-vdW-DF2, so their agreement shows little, and RPBE has no dispersion, so it binds large fragments too weakly. A star marks what is adsorbed. Each fragment is alone in its cell on a clean face, where a film that grows is crowded and rough. Energies are electronic, with no zero-point energy unless they say so. The slab is Ti54Si36, with its lowest 48 atoms held, in a cell of 1.44 nm² by 22.5 Å, with a dipole correction. Its k-mesh is 2×2 shifted for structures and 3×3 shifted for energies, which are extrapolated from a Gaussian smearing of 0.2 eV. Each energy had a search for lower electronic states. rev-vdW-DF2's also tested for a magnet, and the other methods have spin only where it found one. Wavenumbers are with the slab held still, so by the reduced mass the stretch of a bond to one of its atoms is too low, by up to about half where that atom is much the lighter. Reactants and products are each at their lowest found, and apart, from runs that aren't among those timed here. Free molecules and solids were relaxed in rev-vdW-DF2 too, in cells and meshes of their own, and each method has one cutoff for them and the slab. Atoms count as bonded within 1.22 times the sum of their covalent radii plus 0.1 Å, and hollows of different stacking aren't told apart.", "search": "The learned potential PET-MAD began 18 scans and 40 guesses with the bonds half made, and refined the lowest, which it also tried at 24 other places. Another learned potential climbed from 32 copies of the lowest tops. DFT tried 3 of the lowest paths, and a lower one may exist. Moves between sites and conformers are taken to be faster than the step. One calculator jumped between all these structures, which is the likely cause of any warning on its trajectory's energy.", "known_errors": ["Against 15 barriers of small molecules on Ru, Rh, Ir and NiAl, derived from measurements (three are those of functionals that match molecular beams, one of them RPBE), the mean absolute error was 0.41 eV (46% of the mean size) in rev-vdW-DF2, 0.50 (55%) in r²SCAN+rVV10, 0.35 (39%) in optB88-vdW and 0.16 (18%) in RPBE. On average rev-vdW-DF2 put the 7 from the gas 0.56 eV (77%) too low, the 5 splittings on the surface 0.29 eV (31%) too low and the 3 recombinations 0.28 eV (22%) too high. In rev-vdW-DF2, 29 differences between them of over 0.2 eV (0.87 on average) were 58% off, and 86% had the right sign. So rev-vdW-DF2 missed our pass mark (0.2 eV and 25%, with differences under 50% off and 85% right in sign). RPBE met it. Trends between faces are barely tested. No measured case had a halogen, a precursor or a large ligand, or was on Mo or a silicide.", "A random 162 steps were searched again on PET-MAD alone, about three times as hard and from another seed. In rev-vdW-DF2 its top was over 0.1 eV lower (about 14% of a typical barrier) in 24, and that much higher in 11. Only 10 of the lower ones were converged saddles that lead to the products, and those were at most 0.5 eV lower.", "As a test of the program alone, VASP made r²SCAN+rVV10 single points on the same structures for 1099 steps of smaller fragments without spin. Its barriers differed from our DFT code's by a mean 0.004 eV (0.6% of their mean size), and by at most 0.03."], "outcome": "The top is a saddle that was converged on DFT's forces, with a negative curvature along its mode. DFT relaxations from its two sides gave the structures before and after it. Those could stop at 0.05 eV/Å, so either may be a shelf and no true minimum.", "top_above_the_reactants_eV": {"rev-vdW-DF2": 0.98, "r²SCAN+rVV10": 1.09, "optB88-vdW": 0.97, "RPBE": 1.06, "range": "0.12 eV, 12% of their mean size (0.12 eV without RPBE)"}, "top_above_the_free_molecule_eV": {"rev-vdW-DF2": -2.97, "r²SCAN+rVV10": -3.15, "optB88-vdW": -2.91, "RPBE": -1.74, "range": "1.41 eV, 52% of their mean size (0.24 eV without RPBE)", "signs": "agree"}, "reaction_energy_eV": {"rev-vdW-DF2": -0.95, "r²SCAN+rVV10": -1.01, "optB88-vdW": -0.91, "RPBE": -0.81, "range": "0.20 eV, 22% of their mean size (0.10 eV without RPBE)", "signs": "agree"}, "rates": {"about": "By transition-state theory, at kT/h over the highest in free energy of the top and the two sides, with no tunnelling, diffusion or count of equivalent paths. Where two fragments meet, a constant is per site, and is to be multiplied by both coverages. The adsorbate's atoms vibrate harmonically on a rigid slab, with imaginary modes and those under 50 cm⁻¹ raised to that, which understates the entropy of what is loosely bound.", "°C": [200, 300, 400], "forward": {"rev-vdW-DF2_zero_point_change_to_the_top_eV": -0.01, "rev-vdW-DF2_prefactor_over_the_top_at_300_°C_per_s": "5.0e+12", "log10_rate_constant_per_s": {"rev-vdW-DF2": [2.4, 4.2, 5.5], "r²SCAN+rVV10": [1.2, 3.2, 4.6], "optB88-vdW": [2.5, 4.3, 5.6], "RPBE": [1.5, 3.5, 4.9], "range": [1.3, 1.1, 1.0], "range_without_RPBE": [1.3, 1.1, 1.0]}}, "backward": {"rev-vdW-DF2_zero_point_change_to_the_top_eV": -0.01, "rev-vdW-DF2_prefactor_over_the_top_at_300_°C_per_s": "4.4e+12", "log10_rate_constant_per_s": {"rev-vdW-DF2": [-7.8, -4.2, -1.7], "r²SCAN+rVV10": [-9.7, -5.8, -3.0], "optB88-vdW": [-7.2, -3.8, -1.3], "RPBE": [-7.1, -3.7, -1.2], "range": [2.6, 2.1, 1.8], "range_without_RPBE": [2.5, 2.0, 1.7]}}, "from_the_gas": {"about": "Of an ideal gas that is trapped at every collision, and then either leaves or takes this step, on 15 sites a nm².", "collisions_per_site_and_s_at_10_Pa": [4800.0, 4400.0, 4000.0], "log10_chance_per_collision": {"rev-vdW-DF2": [0.0, 0.0, 0.0], "r²SCAN+rVV10": [0.0, 0.0, 0.0], "optB88-vdW": [0.0, 0.0, 0.0], "RPBE": [0.0, 0.0, 0.0], "range": [0.0, 0.0, 0.0], "range_without_RPBE": [0.0, 0.0, 0.0]}}}, "in_rev-vdW-DF2": {"apart": {"SiI2*": "I to 1 Ti (×2); Si to 3 Ti", "I*": "I to 3 Ti", "SiI*": "Si to 1 Si and 3 Ti; I to 1 Ti"}, "along_the_path": {"before": {"eV_against_the_top_on_the_structures_mesh": -0.94, "parting_Si2–I3_Å": 2.63, "bonded": "I to 1 Ti (×2); Si to 3 Ti"}, "top": {"eV_against_the_top_on_the_structures_mesh": 0.0, "parting_Si2–I3_Å": 3.34, "bonded": "I to 1 Ti (×2); Si to 1 Si and 2 Ti"}, "after": {"eV_against_the_top_on_the_structures_mesh": -1.24, "parting_Si2–I3_Å": 4.37, "bonded": "I to 1 Si and 1 Ti; Si to 3 Si and 2 Ti; I to 3 Ti"}}, "at_the_top": {"bonds_to_the_slab_Å": {"I1–Ti(s)": [2.84], "Si2–Si(s)": [2.41], "Si2–Ti(s)": [2.57, 2.88], "I3–Ti(s)": [2.72]}, "own_bonds_Å": {"I1–Si2": 2.58}, "bader_charge_e": -0.86, "bader_charges_e": {"I1": -0.41, "Si2": -0.02, "I3": -0.44}, "work_function_eV": {"clean": 4.54, "with_it": 4.66}, "d_band_centre_of_the_bonded_atoms_when_clean_eV": 0.95, "moment_of_the_cell_μB": {"clean": 2.07, "with_it": 1.23}, "largest_move_of_a_slab_atom_Å": 0.28, "wavenumbers_cm-1": "45i 30 46 52 72 101 120 214 294", "structure_Å": "I1 0.00 0.00 2.74; Si2 -2.38 0.55 1.89; I3 -2.98 -2.69 2.47; Ti(s) -0.42 -0.27 -0.05; Ti(s) -3.61 -0.40 -0.16; Si(s) -2.02 1.76 -0.16; Ti(s) -2.08 -3.16 -0.05"}}, "notes": ["Past the top further bonds part, to give 2 I* + Si*, so the path doesn't end at the equation's products, and any backward rate follows only from detailed balance.", "No barrier was sought between the gas and its adsorbed state."], "doubts": ["Some of these results are doubtful; see the notes after them."], "notes_on_the_results": {"doubts": ["SiI2* has no spin in r²SCAN+rVV10, which would make the slab a stronger magnet. Its energy includes rev-vdW-DF2's change with spin less the clean slab's, of -0.01 eV.", "SiI2* had the program's warning on its electronic state: unconfirmed state.", "I* has no spin in r²SCAN+rVV10, which would make the slab a stronger magnet. Its energy includes rev-vdW-DF2's change with spin less the clean slab's, of -0.03 eV.", "I* had the program's warning on its electronic state: unconfirmed state.", "SiI* has no spin in r²SCAN+rVV10, which would make the slab a stronger magnet. Its energy includes rev-vdW-DF2's change with spin less the clean slab's, of -0.01 eV.", "SiI* had the program's warning on its electronic state: unconfirmed state.", "The top has no spin in r²SCAN+rVV10, which would make the slab a stronger magnet. Its energy includes rev-vdW-DF2's change with spin less the clean slab's, of -0.01 eV.", "The top had the program's warning on its electronic state: unconfirmed state."]}, "run_times": ["a search for a fragment's poses with the learned potential PET-MAD (93 atoms): 549 s on 16 vCPUs (AMD EPYC).", "a search for a step's saddles with the learned potential PET-MAD (93 atoms): 990 s on 16 vCPUs (Intel Xeon).", "rev-vdW-DF2 search for a saddle and its ends in our DFT code, with the learned potential PET-MAD choosing the steps, 2 runs (93 atoms): 715 to 3,536 s each on 16 vCPUs (AMD EPYC).", "rev-vdW-DF2 relaxation of a slab in our DFT code (90 atoms): 360 s on 16 vCPUs (AMD EPYC).", "rev-vdW-DF2 single point on a slab in our DFT code, with a search for lower electronic states, 5 runs (90 to 93 atoms): 55 to 2,087 s each on 16 vCPUs (AMD EPYC, Intel Xeon).", "r²SCAN+rVV10 single point on a slab in our DFT code, with a search for lower electronic states, 2 runs (90 to 93 atoms): 187 to 225 s each on 16 vCPUs (AMD EPYC).", "optB88-vdW single point on a slab in our DFT code, with a search for lower electronic states, 2 runs (90 to 93 atoms): 731 to 1,603 s each on 16 vCPUs (AMD EPYC, Intel Xeon).", "RPBE single point on a slab in our DFT code, with a search for lower electronic states, 2 runs (90 to 93 atoms): 799 to 1,841 s each on 16 vCPUs (AMD EPYC, Intel Xeon).", "searches for saddles and their ends with a learned potential, and not DFT (93 atoms): 23 s on one shared H100.", "rev-vdW-DF2 force constants of an adsorbate by finite differences in our DFT code (93 atoms): 943 s on 16 vCPUs (AMD EPYC)."]}